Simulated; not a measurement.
{"formula": "NbAl", "space_group": "Cmmm", "property": "orbital make-up of the electronic states", "method": {"name": "r²SCAN, with Löwdin's projections of the states", "program": "our DFT code", "known_error": "In our tests on 61 crystals, our DFT code and VASP agreed within 0.05 eV on a centre and 1 point on a share nine times in ten, but another choice of orbitals often changes a share by 10 to 60% of itself, and typically moves a centre by 0.1 eV, or by 0.3 for an early metal's d and 0.7 for a metal's p."}, "notes": ["Our DFT code projects the states on free atoms' orbitals, made orthogonal by Löwdin's method, and our own script averages over energy, so counts and shares are approximate.", "A shell's centre is the mean energy of the middle 80% of its filled states, over all its element's atoms, and its marks are the means around their 10% and 90% points. Its count includes its share of the bonds, so a formally empty shell has one too.", "Energies are from the Fermi level, and states are counted down to −17 eV. A shell may have gaps between its marks, so its centre is a mean and needn't be a level. Weight in a distant band can pull a mark far out, and the centre too.", "Densities of states are of both spins, and are converged to about 5%, except beside narrow peaks and in dips. Those at the Fermi level are averaged over about 0.1 eV, so beside a steep edge they take in its tail.", "The rest of the states lies in shells that aren't named, such as most elements' outer s, or in no orbital, as between the atoms. Most metals' empty p shells aren't projected on, so their neighbours' counts and shares take in part of that weight."], "structure": {"cell": {"a": 3.738, "b": 4.216, "c": 4.234}, "sites": [["Nb", "2a", 0, 0, 0], ["Al", "2c", 0.5, 0, 0.5]], "relaxed_in": "r²SCAN", "starting_structure": "a calculated one, made by putting other elements into a structure from the Materials Project or the Crystallography Open Database and relaxing it with the learned potential PET-OMat"}, "values": {"filled_shells": {"Nb 4d": {"electrons_per_atom": 4.4, "centre_eV": -2.3, "lower_mark_eV": -5.0, "upper_mark_eV": -0.6}, "Al 3p": {"electrons_per_atom": 2.1, "centre_eV": -3.43, "lower_mark_eV": -6.9, "upper_mark_eV": -1.2}}, "states_at_the_fermi_level_per_eV_per_atom": 0.41, "mean_states_per_eV_per_atom_in_ranges_from_the_fermi_level": {"−1.5 to 0 eV": 0.59, "−0.3 to 0 eV": 0.37, "0 to 0.3 eV": 0.47, "0 to 1.5 eV": 0.62}, "shares_at_the_fermi_level_percent": {"Nb 4d": 77, "Al 3p": 11, "the rest": 11}, "states_at_the_fermi_level_per_eV_per_atom_of_its_element": {"Nb 4d": 0.63, "Al 3p": 0.093}}, "ground_state": {"method": "r²SCAN", "program": "our DFT code", "energy_above_hull_meV_per_atom": 49, "magnetic_order": "none"}, "notes_on_the_results": {"notes": ["Within 1.5 eV of the Fermi level the density of states, per eV and atom and averaged over about 0.1 eV, is highest (0.82) at −1.25 eV. Within 1.5 eV of the Fermi level it is lowest (0.34) at −0.10 eV."]}, "run_times": {"this_property": ["Our DFT code, r²SCAN single point with density of states (2 atoms, 1,521 k-points, 8,464-point k-mesh for the density of states): 16 s on 4 vCPUs (AMD EPYC)."]}}